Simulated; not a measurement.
{"formula": "Ca2Pt3O8", "space_group": "R-3m", "property": "point defect", "of": {"defect": "Li on Ca's site"}, "method": {"name": "r²SCAN supercell at one k-point, searched from several starting structures in PBEsol, corrected for its size, and set against HSE06's band edges", "program": "VASP 6.6.1, with our DFT code for the band edges and the permittivity, and pydefect 0.10.1 for the correction", "known_error": "Twenty-four acceptors' levels were 0.26 eV from measured ones on average, and mostly too deep; formation energies were 0.5 eV off for Schottky and Frenkel pairs, nearly all in halides, and a like calculation of neutral oxygen vacancies was 0.8 eV off."}, "notes": ["Charges from +1 to −1 were calculated, in a supercell of 78 atoms whose images lie 10.8 Å apart. There, at one mean-value k-point, away from Γ, VASP relaxed eight defect structures with PBEsol, and then, with r²SCAN, the best at each charge that the defect held. A relaxation stops, often at its first step in the second functional, once it is predicted to gain under 4 meV more in the first or 8 meV in the second, and that gain is counted. One that runs out of steps may have up to 50 meV left. The size correction (after Kumagai and Oba) uses a static permittivity of 7.4 to 9.5 by axis.", "Only the nearest neighbours are listed, so longer bonds may be left out. In such a compound of Pt, HSE06's gap may be too wide as well as too narrow, and the levels' depths err with it. The edges' error also passes into the formation energies of charged states, and of those with a shallow or localised carrier.", "The remaining notes are on the crystal's structure and ground state.", "In our tests on compounds of Rh, Ir, Pd, Pt or Au with oxygen or a halogen, the gap in r²SCAN was typically 30 to 50% narrower than HSE06's, which may itself be too wide."], "caution": "Some of these results are doubtful; see the notes after them.", "values": {"host_band_gap_eV": 2.91, "stable_charges": [0, -1], "further_charges_may_be_stable": true, "transition_levels": [{"charges": "0/-1", "above_valence_band_eV": null, "below_conduction_band_eV": null}], "formation_energy_with_fermi_level_at_valence_band_top_eV": {"0": null, "-1": 2.2}, "formation_energy_with_fermi_level_in_mid_gap_eV": 0.75, "growth_for_these_energies": {"chemical_potentials_from_elements_at_0_K_eV": {"Li": -3.02, "Ca": -6.04}, "in_equilibrium_with": ["solid CaPtO₃ from the Materials Project", "solid CaPt₃O₆ (structure by analogy)", "solid Li₂PtO₃ from the Materials Project"]}}, "structure": {"cell": {"a": 6.223, "c": 15.366}, "sites": [["Ca", "6c", 0, 0, 0.3548], ["Pt", "9d", 0.5, 0, 0.5], ["O", "6c", 0, 0, 0.1045], ["O", "18h", 0.149, 0.851, 0.2377]], "relaxed_in": "r²SCAN", "starting_structure": "a measured one from the Crystallography Open Database"}, "ground_state": {"method": "r²SCAN", "program": "our DFT code", "energy_above_hull_meV_per_atom": 0, "magnetic_order": "none"}, "notes_on_the_results": {"notes": ["Aligned by the mean electrostatic potential, HSE06's valence-band top lies 0.98 eV below r²SCAN's, and its conduction-band bottom 0.56 eV above r²SCAN's, whose gap is 1.37 eV with the supercell's settings. These values leave out spin–orbit coupling, which widens the ground state's gap by 0.06 eV. Unless it is said below, a deep level stays put while those edges move, so its depth changes by that edge's shift.", "The level (0/−1) isn't settled: at a charge of 0, the search for a trapped hole found only one that has at most a quarter of its orbital on any one atom, and whose depth this method can't give. Such a carrier can still be a small polaron that one atom shares with its neighbours. By r²SCAN or r²SCAN+rVV10, with the self-interaction taken out, most that we examined had over two thirds of their orbital on seven atoms. It isn't known whether the defect can turn positive.", "At a charge of −1, it has 6 O at 2.20 to 2.50 Å, where Ca had 6 O at 2.29 to 2.41 Å.", "By these energies the crystal can't form from O₂ at 1000 K and 1 bar (−1.10 eV for O), so the growth that needs the least of that gas is taken, whether or not it is the best.", "These further numbers aren't settled. A state at a charge of 0 isn't counted, since a carrier might trap itself more deeply. If it is counted, then by r²SCAN's own states, at 0 and −1, (0/−1) lies 0.26 eV above the valence-band top. A carrier in a wide orbital is counted from its band edge there, and moves with it from r²SCAN to HSE06. The energy of a hole in a wide orbital depends on the cell. At its one k-point, the perfect crystal's highest filled level lies 0.10 eV below the valence-band top. At a charge of 0 the search for a trapped hole found one that is bound by 0.83 eV, but only 19% of it lies on its leading atom. The distortion that traps the hole costs 0.28 eV, so that its light would peak at 1.80 eV.", "These numbers aren't settled, and are only for information. With the Fermi level at the valence-band top, the formation energy came out at 1.95 eV or less at a charge of 0. A bound isn't a run's energy, but that of the next charge with a weakly bound carrier added.", "With the Fermi level less than 0.71 eV below the conduction-band bottom its energy is below zero, so it would form until it had pushed the Fermi level back.", "The remaining notes are on the crystal's structure and ground state.", "Learned potentials relaxed some other structures of this formula and put them higher, and DFT didn't calculate them, so one may still be lower."]}, "run_times": {"this_property": ["Our DFT code, r²SCAN single point (13 atoms, 4×4×4 k-mesh): 6 s on 4 vCPUs (AMD EPYC).", "Our DFT code, HSE06 single point with band energies (13 atoms, 108 k-points, bands at 2 k-points): 61 s on 16 vCPUs (AMD EPYC).", "Our DFT code, r²SCAN single point with band energies (13 atoms, 5×5×5 k-mesh, bands at 4 k-points): 7 s on 4 vCPUs (AMD EPYC).", "Our DFT code, r²SCAN DFPT Γ-point phonons, permittivity and Born charges with their ground state (13 atoms, 108 k-points, further k-points of its own for the field's response): 32 s on 16 vCPUs (AMD EPYC).", "pydefect, finite-size charge corrections, 12 runs: 2 to 5 s each on 4 vCPUs (AMD EPYC), summing to 34 s.", "Its runs, timed or not, include those on the perfect crystal, and any on an element, but not those behind its hull of competing phases."]}}